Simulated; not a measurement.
{"series": "Crystals of Y with 1 ligand bound by 2 N, 3 ligands bound by 2 O", "what_changes": "the ligands, or the crystal's form", "about": "These values are gathered from the members' own records, and the series may have further members that aren't given here. A pair of members is compared in the methods that have both. The methods disagree on it if two put it in opposite orders, each by more than any stated margin, and it's otherwise too close to tell if one is within that margin. Signs are counted likewise. A percentage is null where the mean size is within the margin. Agreement between methods doesn't show that they're right.", "quantities": [{"quantity": "the static energy of sublimation, in kJ/mol", "methods_and_checks": ["Plane-wave PAW DFT in VASP 6.6.1, at 520 eV, without spin–orbit coupling. rev-vdW-DF2 relaxed the crystal, with its cell and in its starting symmetry unless a mode at Γ proved clearly unstable, and the free molecule. r²SCAN-D4, r²SCAN+rVV10 and, in all but the dearest crystals, PBE0-D4 are single points on those structures. The compound is taken to stay this crystal and to evaporate whole: melting, other crystal forms, the loss of a ligand and decomposition weren't calculated, so a value doesn't show that it can be sublimed. In a check against measurements, rev-vdW-DF2 met our marks for enthalpies and temperatures, but missed our mark for changes between like compounds. They're mostly halides, carbonyls, cyclopentadienyls and β-diketonates, with no amide or alkoxide. Some vibrations, single points and gases' shapes were redone after its first scores. On 69 measured crystals the enthalpy's mean error was 13% in rev-vdW-DF2, 13% in r²SCAN-D4, 19% in r²SCAN+rVV10 and 11% in PBE0-D4, with biases of +8%, +3%, +17% and +3%. Part of that is the measurements', as two of one compound differ by 13% on average, in the 39 that have several. In rev-vdW-DF2 the change between 92 like pairs was off by 14 kJ/mol (81% of its mean size), with the right sign in 40 of the 53 changes of 10 kJ/mol or more. On 29, the kelvins at which a measured pressure is reached were off by 8%, 12%, 8% and 12%, in that order of methods, and the pressures by a mean 1.0, 1.6, 1.0 and 1.7 powers of ten. For the 16 metal-organics, hypothetical packings included, log10 of the calculated pressure over the measured one averaged +1.2, +1.9, +0.1 and +2.4, and 9 M(acac)3's entropies of sublimation were 12 to 20% too high, which r²SCAN+rVV10's high enthalpies offset. Hypothetical packings were off by 24% in 25 enthalpies and 15% in 6 temperatures, in rev-vdW-DF2. The worst temperature, ZrBr4's, was off by -44%."], "members": [{"member": "Y(phen)(acac)3 (phen is c1cnc2c(c1)ccc1cccnc12; acac is CC(=O)C=C(C)[O-]) in P2_1/c, hypothetical, packed as its analogue in COD 2015783", "rev-vdW-DF2": 192.5, "r²SCAN-D4": 183.5, "r²SCAN+rVV10": 202.5, "PBE0-D4": 181.8}, {"member": "Y(bipy)(C6H9O2)3 (bipy is c1ccnc(c1)-c1ccccn1; C6H9O2 is CCC(=O)C=C(C)[O-]) in P2_1/c, hypothetical, packed as its analogue in COD 7029660", "rev-vdW-DF2": 213.5, "r²SCAN-D4": 199.9, "r²SCAN+rVV10": 225.2, "PBE0-D4": 193.2}, {"member": "Y(C9H15O2)3(bipy) (C9H15O2 is CC(C)C(=O)C=C([O-])C(C)C; bipy is c1ccnc(c1)-c1ccccn1) in P-1, hypothetical, packed as its analogue in COD 7233509", "rev-vdW-DF2": 191.6, "r²SCAN-D4": 172.2, "r²SCAN+rVV10": 200.6, "PBE0-D4": 164.6}, {"member": "Y(C9H15O2)3(phen) (C9H15O2 is CC(C)C(=O)C=C([O-])C(C)C; phen is c1cnc2c(c1)ccc1cccnc12) in P2_1/c, hypothetical, packed as its analogue in COD 7229401", "rev-vdW-DF2": 198.4, "r²SCAN-D4": 177.7, "r²SCAN+rVV10": 206.5}, {"member": "Y(thd)3(bipy) (thd is CC(C)(C)C(=O)C=C([O-])C(C)(C)C; bipy is c1ccnc(c1)-c1ccccn1) in P-1, hypothetical, packed as its analogue in COD 1519646", "note": "Free Y(thd)3(bipy) has 1 mode under 15 cm⁻¹ in size. Unless it's only a group's turning, such a mode swings too far in the harmonic model, and each may overstate the pressure two to four times.", "rev-vdW-DF2": 206.5, "r²SCAN-D4": 181.6, "r²SCAN+rVV10": 215.3, "PBE0-D4": 174.1}, {"member": "Y(ptac)3(bipy) (ptac is CC(C)(C)C(=O)C=C([O-])C(F)(F)F; bipy is c1ccnc(c1)-c1ccccn1) in P-1, hypothetical, packed as its analogue in COD 7233199", "rev-vdW-DF2": 208.7, "r²SCAN-D4": 192.5, "r²SCAN+rVV10": 226.5, "PBE0-D4": 181.6}, {"member": "Y(bipy)(hfac)3 (bipy is c1ccnc(c1)-c1ccccn1; hfac is FC(F)(F)C(=O)C=C([O-])C(F)(F)F) in P2_1/c, hypothetical, packed as its analogue in COD 4335317", "rev-vdW-DF2": 165.2, "r²SCAN-D4": 160.7, "r²SCAN+rVV10": 196.3}, {"member": "Y(C10H10F7O2)3(bipy) (C10H10F7O2 is CC(C)(C)C(=O)C=C([O-])C(F)(F)C(F)(F)C(F)(F)F; bipy is c1ccnc(c1)-c1ccccn1) in P2_1/c, hypothetical, packed as its analogue in COD 7224101", "rev-vdW-DF2": 193.0, "r²SCAN-D4": 177.1, "r²SCAN+rVV10": 219.1, "PBE0-D4": 159.2}], "agreement": {"margin": 2.0, "all methods": {"on_each_member's_sign": {"agree": 8, "disagree": 0}, "on_each_pair's_order": {"agree": 19, "disagree": 6, "too_close_to_tell": 3}}, "r²SCAN-D4 against rev-vdW-DF2": {"on_each_member's_sign": {"agree": 8, "disagree": 0}, "on_each_pair's_order": {"agree": 22, "disagree": 1, "too_close_to_tell": 5}, "mean_difference": -15.5, "mean_absolute_difference_as_percent_of_the_mean_size": 7.9, "mean_absolute_difference_in_changes_between_members_as_percent_of_their_mean_size": 46.5}, "r²SCAN+rVV10 against rev-vdW-DF2": {"on_each_member's_sign": {"agree": 8, "disagree": 0}, "on_each_pair's_order": {"agree": 22, "disagree": 2, "too_close_to_tell": 4}, "mean_difference": 15.3, "mean_absolute_difference_as_percent_of_the_mean_size": 7.8, "mean_absolute_difference_in_changes_between_members_as_percent_of_their_mean_size": 58.5}, "PBE0-D4 against rev-vdW-DF2": {"on_each_member's_sign": {"agree": 6, "disagree": 0}, "on_each_pair's_order": {"agree": 10, "disagree": 1, "too_close_to_tell": 4}, "mean_difference": -25.2, "mean_absolute_difference_as_percent_of_the_mean_size": 12.5, "mean_absolute_difference_in_changes_between_members_as_percent_of_their_mean_size": 88.5}}}]}